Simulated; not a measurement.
{"formula": "Mg2Zn", "space_group": "Pnma", "property": "optical response and colour of a metal", "method": {"name": "r²SCAN", "program": "dft", "known_error": "In our tests on 21 metals, its reflectance near 633 nm missed the measured one by 4 percentage points in the median, but by 19 to 28 in copper, TiN and AuAl₂, and in an earlier test by 38 in VN."}, "notes": ["The spectrum is that of independent particles, without local fields or spin–orbit coupling. The free electrons' damping isn't calculated, but taken as 0.1 eV. The transitions between bands are smeared by 0.1 eV, and their lifetimes, which would smooth peaks and dips, are left out.", "A reflectance is a flat surface's at normal incidence, and the colour is that of its mirror reflection in daylight. They and ε are means over polarisations. The film is free-standing and has that mean ε, and the sunlight is AM1.5G. The sphere is far smaller than the wavelength, and a value for a range is a mean over photon energy.", "The lowest plasmon is taken as the first energy at which ε₁ rises through zero with an ε₂ under 2, or under 5 if that zero is sharp. The strongest peak of energy loss can lie far higher. Over 8 eV ε₁ often grazes zero, so the plasmon can be many eV wide, and another zero could have counted. Its energy hasn't been tested against measurement."], "values": {"unscreened_plasma_energy_of_free_electrons_eV": 6.67, "least_unscreened_plasma_energy_over_polarisations_eV": 6.52, "polarisation_of_plasmon_and_onset": "none, as they are those of the mean ε", "lowest_plasmon_eV": 11.61, "interband_onset_eV": null, "reflectance_percent": {"450 nm": 86, "550 nm": 85, "633 nm": 85, "650 nm": 84}, "permittivity_at_633_nm": {"ε1": -34, "ε2": 21}, "interband_ε2": {"0.5 eV": 121, "0.75 eV": 87, "1 eV": 66, "1.25 eV": 54, "1.5 eV": 38, "2 eV": 19, "3 eV": 5.2, "5 eV": 1.0}, "plasmonic_quality_−ε1/ε2_at_633_nm": 1.6, "colour_CIELAB": {"L*": 94, "a*": 0, "b*": 0, "C*": 0}, "sunlight_absorbed_by_an_opaque_piece_percent": 16, "daylight_through_a_10_nm_film_percent": 16, "width_of_hyperbolic_range_eV": 0.0, "absorption_of_a_small_sphere_in_water_um2_per_um3": {"400 to 700 nm": 5.9, "700 to 1350 nm": 1.7}, "mean_interband_ε2_from_800_to_2500_nm": 69}, "structure": {"cell": {"a": 5.917, "b": 4.526, "c": 8.555}, "sites": [["Mg", "4c", 0.0456, 0.25, 0.209], ["Mg", "4c", 0.1777, 0.25, 0.5575], ["Zn", "4c", 0.2097, 0.25, 0.8805]], "relaxed_in": "r²SCAN", "starting_structure": "a calculated one from the Alexandria database"}, "ground_state": {"method": "r²SCAN", "program": "dft", "energy_above_hull_meV_per_atom": 25, "magnetic_order": "none"}, "notes_on_the_results": {"notes": ["The free electrons' plasma energy is 6.67 eV (6.9 along a, 6.5 along b and 6.6 along c). With the transitions between bands, the lowest plasmon lies at 11.61 eV, where the mean ε₁ rises through zero and ε₂, with the free electrons' part, is 0.24.", "The mean ε₂ of the transitions between bands is already over 1 at 0.3 eV, the lowest energy that is looked at, so no onset is given. A clear window, in which it stays under 1 just above the plasmon, is looked for only where the plasmon lies under 5 eV.", "At 633 nm, depending on the polarisation, it reflects 86% along a, 83% along b and 85% along c, a contrast of 4 points by the unrounded values.", "The absorption of a small sphere of it in water has no strong, clear peak between 0.5 and 5 eV, but rises to 172 μm² per μm³ by 5 eV. The sphere's plasmon needs ε₁ near −3.5 and a small ε₂.", "The remaining notes are on the crystal's structure and ground state.", "Another structure of this formula, one from Alexandria in space group Ibam, lies 19 meV per atom below the crystal."]}, "run_times": {"this_property": ["r²SCAN single point with independent-particle optics (12 atoms, 280 k-points, 140-point k-mesh for the optics, 135 bands, k·p interpolation between the k-points): 2.4 min on 4 vCPUs (Intel Xeon)."]}}